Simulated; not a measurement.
{"formula": "KLiNpBr5", "space_group": "C2/c", "property": "relaxed structure and formation energy", "method": {"name": "r²SCAN+U (U = 1 eV on Np)", "program": "dft", "known_error": "On 18 oxides and halides of Np and Pu in our tests, each left out of the fit of its elements' energies, it missed measured formation enthalpies by 0.04 eV per atom on average, but, partly against estimated enthalpies, it put some halides 0.05 to 0.27 too low."}, "notes": ["A learned potential took the relaxation's first steps, and DFT finished it. No distortion of lower symmetry was looked for, except any that an order of spins or orbitals brings, so the crystal may be unstable against one.", "The values with spin–orbit coupling rest on a further run, with no atom moved and the spins started along c. All the others leave it out.", "The hull is built from a list of measured and predicted phases of these elements, in the same method. Most of those were relaxed by a learned potential and then loosely by DFT, which in a few left the potential's cell as it was.", "The energies of the metals with a U, and of O₂, F₂ and Cl₂, each have a shift that is fitted to measured formation enthalpies.", "In our tests on halides, partly against estimated enthalpies, the method favoured trivalent Np too much, by up to 0.25 eV per atom, which bears on the energy above the hull.", "A label such as Br1 counts that element's sites, in the structure's order.", "The formation energy is relative to bcc K, bcc Li, Np's fitted energy and solid Br₂.", "Our list of phases has no other structure of this formula, so none was compared.", "The moments on neptunium are the spins alone, without the orbital moment, which opposes the spin and is usually as large or larger. The real moments on neptunium, and their order, may be quite different, or they may vanish.", "Neptunium has no stable isotope, so this crystal is radioactive.", "The formation energy isn't corrected for spin–orbit coupling.", "In our tests on NpO₂ and PuO₂, the gap in r²SCAN+U was 0.9 to 1.4 eV too narrow (against the measured gaps in McCleskey et al., J. Appl. Phys. 113, 013515, 2013).", "With spin–orbit coupling a gap in r²SCAN+U is usually too narrow, so it needn't be nearer the real one than the gap without.", "r²SCAN+U can choose the wrong magnetic order, or give one to a crystal that really has none."], "caution": "Some of these results are doubtful; see the notes after them.", "values": {"formation_energy_eV_per_atom": -1.896, "energy_above_hull_meV_per_atom": 45, "band_gap_eV": 2.68, "gap_is_direct": true, "least_direct_gap_eV": 2.68, "density_g_per_cm3": 3.96, "volume_Å3_per_atom": 35.82, "magnetic_order": "ferromagnetic", "kind_of_order_is_decided_in_this_method": false, "net_moment_μB_per_formula_unit": 4.0, "band_gap_with_spin_orbit_eV": 2.53, "dimensions_of_bonding": 3, "is_polar": false, "nearest_neighbours_Å": {"Li–Br": 2.52, "Np–Br": 2.9, "K–Br": 3.28}, "neighbours": {"K": "5 Br (2 at 3.28, 1 at 3.32 and 2 at 3.33 Å)", "Li": "4 Br (2 at 2.52 and 2 at 2.57 Å) [LiBr₄ tetrahedron, angles 104 to 116°]", "Np": "6 Br (2 at 2.90, 2 at 2.91 and 2 at 2.92 Å) [NpBr₆ octahedron, angles 83 to 97°]", "Br1": "2 Np at 2.92 Å (129° apart) and 1 K at 3.32 Å", "Br2": "1 Li at 2.52 Å, 1 Np at 2.90 Å and 1 K at 3.28 Å", "Br3": "1 Li at 2.57 Å, 1 Np at 2.91 Å and 1 K at 3.33 Å"}, "lowest_mixture_of_other_formulas": [{"formula": "K2NpBr5", "space_group": "Pnma", "share_of_atoms": 0.5, "formation_energy_eV_per_atom": -2.023, "structure_is_by_analogy": true}, {"formula": "LiBr", "space_group": "P6_3mc", "share_of_atoms": 0.25, "formation_energy_eV_per_atom": -1.743, "structure_is_from": "the Materials Project"}, {"formula": "NpBr3", "space_group": "P6_3/m", "share_of_atoms": 0.25, "formation_energy_eV_per_atom": -1.975, "structure_is_from": "the Materials Project"}], "energy_above_that_mixture_meV_per_atom": 45}, "structure": {"cell": {"a": 9.323, "b": 12.702, "c": 10.521, "beta": 113.07}, "sites": [["K", "4e", 0, 0.3613, 0.25], ["Li", "4e", 0, 0.689, 0.25], ["Np", "4a", 0, 0, 0], ["Br", "4e", 0, 0.0996, 0.25], ["Br", "8f", 0.1287, 0.1999, 0.6262], ["Br", "8f", 0.1821, 0.4326, 0.9402]], "relaxed_in": "r²SCAN+U (U = 1 eV on Np)", "before_relaxation": {"source": "a calculated one from the Alexandria database", "space_group": "C2/c", "cell": {"a": 9.433, "b": 12.801, "c": 10.646, "beta": 113.85}, "sites": [["K", "4e", 0, 0.3561, 0.25], ["Li", "4e", 0, 0.6904, 0.25], ["Np", "4a", 0, 0, 0], ["Br", "4e", 0, 0.0928, 0.25], ["Br", "8f", 0.1226, 0.2006, 0.6199], ["Br", "8f", 0.1845, 0.435, 0.9348]]}}, "notes_on_the_results": {"notes": ["The lowest orders that were compared lie within 1 meV per magnetic atom of each other, so in this method the crystal would order only below about 10 K, if at all, unless other pairs of spins couple more strongly.", "Through its 4 Br, Li shares corners with 4 Np. Through its 6 Br, Np shares corners with 4 Li and 2 Np (Np–Br–Np 129°). That count leaves out K.", "The LiBr in the mixture lies 7 meV per atom below its usual form, which is in space group Fm-3m (COD 9008664).", "The magnetic order is undecided, since the lowest states are too close to rank with confidence.", "Occupations of the f shells' natural orbitals, out of 1 for each spin, with U = 1 eV on Np: Np, majority 1.00 × 4, 0.04 × 2, 0.01 and minority 0.04, 0.03 × 2, 0.01 × 3, 0.00. These 5f orbitals are found without spin–orbit coupling, which would mix them, so the real states are combinations of them.", "The electrons with a U may settle in several states, and this is the lowest that a search found in this cell.", "The band gap is direct, at Γ. Both edges of the gap belong to the majority spin. The conduction bands are as low at the zone-boundary point k = (0, 1, 0), to within 0.01 eV. Here k is in the reciprocal axes of the conventional cell."]}, "run_times": {"relaxation_and_ground_state": ["The learned potential PET-OMat, first guess at the structure, which DFT may not use (16 atoms): 10 s on 4 vCPUs (AMD EPYC).", "r²SCAN+U single point, 9 runs (16 atoms, spin-polarised): from 35 s (12 k-points, light settings) to 9.1 min (3×3×3 k-mesh) on 4 vCPUs (Intel Xeon), summing to 16 min.", "r²SCAN+U single point, 5 runs (32 atoms, spin-polarised, light settings): from 12 s (6 k-points) to 64 s (9 k-points) on 16 vCPUs, summing to 2.5 min.", "r²SCAN+U search for the lowest filling of the orbitals, 2 runs (16 atoms, 9 k-points, spin-polarised, light settings): 1.8 to 5.6 min each on 4 vCPUs (Intel Xeon).", "r²SCAN+U relaxation, 4 runs (spin-polarised): from 1.7 min (16 atoms, 84 k-points, 2 steps) to 12 min (32 atoms, 48 k-points, 2 steps) on 16 vCPUs, summing to 22 min.", "r²SCAN+U single point with band energies, 3 runs (16 atoms, spin-polarised): from 37 s (12 k-points, bands at 15 k-points) to 1.8 min (96 k-points, bands at 19 k-points) on 16 vCPUs (Intel Xeon), summing to 4.1 min.", "r²SCAN+U+SOC single point with band energies, 2 runs (16 atoms, 12 k-points): 8.3 min (bands at 15 k-points) and 14 min (with a search for the band edges over many further k-points) on 16 vCPUs (Intel Xeon).", "Together these used 15 vCPU-hours."]}}